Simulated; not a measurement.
{"title": "Br₂ breaking the Ge–Ge back bond of (*Ge)₂(*GeBr)GeBr, on Ge(100)-(2×1), with one Br on each dimer atom", "sort": "cleavage of a back bond", "process": "chemical etching, by neutral molecules or atoms in a vacuum, with no ions, light or solvent", "equation": "(*Ge)₂(*GeBr)GeBr + Br₂(g) → (*Ge)(*GeBr)GeBr₂ + *GeBr", "notation": "A star marks an atom that is bound to the rest of the solid, a dot a dangling bond, and (g) one molecule or atom in the gas.", "surface": "Ge(100)-(2×1), with one Br on each dimer atom. It was made from the H-ended face, with Br in place of each H.", "molecules": ["Br₂, bromine"], "series": [{"series": "A molecule breaks one of a surface atom's bonds (the proton's relay: none; the surface: Ge(100)-(2×1), with one Br on each dimer atom; the site: 1; the bond: to *Ge (a back bond); the atom's end groups: Br; the atom's bonds to the solid: 3)", "what_changes": "the etchant", "here": "Br₂"}, {"series": "A molecule breaks one of a surface atom's bonds (the etchant: Br₂; the proton's relay: none; the surface: Ge(100)-(2×1), with one Br on each dimer atom; the site: 1; the atom's end groups: Br; the atom's bonds to the solid: 3; the kind of bond: one to the solid)", "what_changes": "the bond", "here": "to *Ge (a back bond)"}, {"series": "A molecule breaks one of a surface atom's bonds (the etchant: Br₂; the proton's relay: none; the atom's end groups: Br; the atom's bonds to the solid: 3; the kind of bond: one to the solid)", "what_changes": "the surface and its site, and where an atom has unlike bonds the one that breaks", "here": "Ge(100)-(2×1), with one Br on each dimer atom; site 1; (*Ge)₂(*GeBr)GeBr; bond to *Ge (a back bond)"}, {"series": "A molecule breaks one of a surface atom's bonds (the etchant: Br₂; the proton's relay: none; the surface: Ge(100)-(2×1), with one Br on each dimer atom; the site: 1; the atom's end groups at first: Br; the kind of bond: one to the solid; the earlier steps' gas: Br₂)", "what_changes": "the number of earlier steps on that atom, and where an atom has unlike bonds the one that breaks", "here": "0, (*Ge)₂(*GeBr)GeBr, bond to *Ge (a back bond)"}, {"series": "A molecule breaks one of a surface atom's bonds (the etchant: X₂; the proton's relay: none; the surface: Ge(100)-(2×1), with one X on each dimer atom; the site: 1; the bond: to *Ge (a back bond); the atom's end groups: X; the atom's bonds to the solid: 3)", "what_changes": "the halogen X", "here": "Br"}], "method": {"slab": "The slab was cut from the bulk crystal, with 7 atomic layers and an H-capped back. The lowest 2 layers and their H are held. For this record DFT relaxed all but the 32 held atoms of the slab's 80 (Ge₅₆H₁₆Br₈), in a periodic cell of 11.31 by 11.31 Å at 90° (1.28 nm²) that is 27.5 Å high. The cell's sides and the held atoms' places were set beforehand, with our DFT code, another plane-wave PAW code.", "dft": "Plane-wave PAW DFT in VASP 6.6.1, with a cutoff of 500 eV, a 2×2 mesh of k-points shifted from Γ by 0.5 and 0.5 of a step, Gaussian smearing of 0.01 eV and a dipole correction. Each gas is one molecule in a box, at the same cutoff. The PAW datasets are VASP's Br_GW, Ge_GW, Ge_d and H_GW, whose projectors are applied in real space on slabs. Of an element's two, the one with the d shell as valence is for its atoms in the bonds that the search named, those that leave, those bound to N, O or F before the step, and a gas's. Structures were converged on r²SCAN+rVV10's own forces, to 0.03 eV/Å unless a doubt says otherwise, by our optimiser, in which a learned potential only chooses the next point. Each energy is then a single point from a fresh start, with its total moment held at a whole number. Where a closed shell on a slab had orbitals that polarise easily, or a narrow gap, a start with opposed moments was tried too, and a triplet if that won, if the gap was narrow or, in r²SCAN+rVV10, if one atom had filled and empty levels close together. A molecule with a small gap was tried at other total moments. Other methods began from r²SCAN+rVV10's moments, and on a slab kept an open shell's total. The lowest state is given, and that search can miss a lower one. The values in HSE06-D3(BJ), rev-vdW-DF2 and RPBE are such single points on r²SCAN+rVV10's structures, and not those methods' own minima or saddles. RPBE has no dispersion term, so can put a state that dispersion binds, as it does a large adsorbed molecule, far too high. Short launches in RPBE start each run, seed its spins, and print the charges of r²SCAN+rVV10's orbitals, which they then hold still. Their energies and forces, of which VASP can warn, aren't used. HSE06's exact exchange is on VASP's coarser grid (PRECFOCK = Fast), which by an estimate puts about 1% of such cases off by 0.02 to 0.05 eV, or over 10% of a small value.", "search": "Paths were searched with the potential PET-MAD (PET-MAD-S 1.6, learned from r²SCAN without spin), with D3(BJ) added. From 2 choices of reacting atoms it relaxed 102 poses with the bonds half made, tried to climb from 12 of them to saddles, and drove the bonds from 26 other starts, and found 2 paths, repeats included. 3 of the lowest paths were then tried in DFT. A path, or another reaction altogether, may exist. Beside those counts, a second search from 28 new starts, with another learned potential, offered DFT two further paths. Paths that begin after some other reaction were refused. That was so for 6 of the first search's tries, so another reaction may come first. Products with no other broken bond were also sought from every side of the bond. In a further try DFT started again from 2 saddles of earlier searches, with the product at any like bond now counting. Of 2 starts, none gave the step's new bonds with no other change, and 2 took the etchant to another atom or bond.", "zero_point_terms": "They are harmonic, from the vibrations of 10 atoms at and around the reacting bonds, with all the others held. DFT's are from central differences of 0.03 Å, which soften the turning of an X–H, so that a free H₂'s or HF's reads up to about 200i cm⁻¹. "}, "known_errors": ["Where 17 saddles from the same search were set against experiments, mostly for small molecules on silicon and metals, r²SCAN+rVV10's energy from the gas was off by 0.38 eV on average (70% of their mean size), and too low in 16. Against seven measured activation energies of eliminations from silanes, halodisilanes and germanes in the gas, r²SCAN+rVV10 with zero-point terms was off by 0.18 eV on average (8%), and missed our mark on the changes between like reactions (0.28 eV off, or about 100% of their mean size). On those molecules ωB97M-V (7%) and CCSD(T) (5%) met our marks. The highest step of one atom's removal didn't predict the measured activation energies of eight whole etches of Si and SiO₂, and missed our mark. Three of those, all by halogens or their atoms, had a stage for which no path to a stable product was found, and the other five were off by 0.8 eV on average (about 80%). These checks, and any counts of repeated searches, are from calculations in our DFT code, another code. The quickest 26 of 28 steps that were searched afresh in both codes had the same sort of outcome, though in one a search found only a part of the path. Their r²SCAN+rVV10 barriers and other energies differed by a mean 0.018 eV (under 2%), and by at most 0.05 eV but for two reaction energies (0.13 and 0.28 eV), whose searches probably found different products. The other 2 weren't compared.", "In a random 44 steps with a whole barrier, a harder search from another seed moved that by a mean 0.04 eV (3%), and lowered no highest saddle by over 0.05 eV, but in two it found only a barrier 0.3 or 0.5 eV (5 or 48%) higher. Of eight with a partial or stray path, it lowered one by 1.05 eV (75% of those barriers' mean). Of 11 with no barrier, it gave a saddle in one. ", "Energies are electronic ones, extrapolated to no smearing, with no zero-point, thermal or entropy terms and no spin–orbit coupling. They hold for this slab and coverage, and the slab's size wasn't varied for this case."], "doubts": ["In this step both of the molecule's halves form new bonds. A step in which one atom is taken and the rest escapes as a radical wasn't searched, and may be easier."], "reacting_bonds": {"mechanism_searched": "The reacting Ge atom gains Br, and the Ge atom from which it parts gains Br.", "where_the_product's_search_began": "directly", "bonds_to_form": ["Ge49–Br81", "Ge41–Br82"], "bonds_to_break": ["Br81–Br82", "Ge49–Ge41"]}, "outcome": "No path for this step was found, so the barrier is unknown. The search ended thus: “The etchant had already reacted where the path began.” The product is the lowest that a separate search with the potential found, relaxed by DFT. But a freer search for the etchant's first reaction there, which has a record of its own, did find a path on which this bond parts.", "values": [{"quantity": "barrier", "definition": "No path was found.", "eV": null}, {"quantity": "adsorption energy", "definition": "The energy of the adsorbed complex less that of the reactants apart. It's negative where the gas binds, before it reacts. Only places near the reacting sites were searched.", "eV": {"r²SCAN+rVV10": -0.23, "HSE06-D3(BJ)": -0.27, "rev-vdW-DF2": -0.22, "RPBE": 0.13}, "agreement": "The slab's 3 methods with dispersion agree on the sign, and span 0.05 eV, or 22% of r²SCAN+rVV10's value. RPBE, without dispersion, has the opposite sign to r²SCAN+rVV10.", "zero_point_term_to_add_eV": {"r²SCAN+rVV10": 0.0}}, {"quantity": "reaction energy", "definition": "The energy of the surface after the step less that of the reactants apart. It's negative where the step releases energy.", "eV": {"r²SCAN+rVV10": -0.52, "HSE06-D3(BJ)": -0.54, "rev-vdW-DF2": -0.63, "RPBE": 1.04}, "agreement": "The slab's 3 methods with dispersion agree on the sign, and span 0.11 eV, or 21% of r²SCAN+rVV10's value. RPBE, without dispersion, has the opposite sign to r²SCAN+rVV10.", "zero_point_term_to_add_eV": {"r²SCAN+rVV10": 0.02}}], "states": {"about": "All of these are r²SCAN+rVV10's, unless a key names another method. An atom's number is its place in the cell, and a bonded neighbour is any atom within about 1.3 times the sum of the covalent radii, which at a saddle can be a mere contact. Energies count from the surface before the step, with any arriving gas far away. A slab's gap and edges are those of the whole thin slab at its k-points, surface states and underside included, so they aren't the material's own. Those points omit Γ, so they can overstate even the slab's gap, and serve only to compare states. Where a molecule has no bound empty level, its LUMO is a state of its box. The dipole is the whole cell's, and is positive where its positive end is on top. Bader's charges are left out where their basins were doubtful, and on a slab with covalent bonds between like atoms, where their signs can mislead. Hirshfeld's are on another scale, and are usually several times smaller. ", "in_order": [{"state": "the surface before the step", "is": "a minimum", "lengths_Å": {"Ge49–Ge41": 2.45}, "bonded_neighbours_Å": {"Ge41": "Ge56 2.45, Ge49 2.45, Ge36 2.46, Ge33 2.47", "Ge49": "Br73 2.30, Ge41 2.45, Ge42 2.45, Ge52 2.52"}, "hirshfeld_charges_e": {"Ge41": -0.01, "Ge49": 0.09}, "gap_eV": {"r²SCAN+rVV10": 1.26, "HSE06-D3(BJ)": 1.64}, "band_edges_from_the_vacuum_eV": {"r²SCAN+rVV10": {"highest_filled": -6.04, "lowest_empty": -4.78}, "HSE06-D3(BJ)": {"highest_filled": -6.3, "lowest_empty": -4.66}}, "dipole_e_Å": -0.91}, {"state": "the arriving gas", "is": "a molecule of Br₂", "lengths_Å": {"Br81–Br82": 2.29}, "bonded_neighbours_Å": {"Br81": "Br82 2.29", "Br82": "Br81 2.29"}, "hirshfeld_charges_e": {"Br81": 0.0, "Br82": 0.0}, "homo_lumo_gap_eV": {"r²SCAN+rVV10": 2.64, "HSE06-D3(BJ)": 3.7}}, {"state": "the adsorbed complex", "is": "a minimum off the path, the lowest that was found with the gas whole, which may lie at another site", "energy_eV": -0.23, "lengths_Å": {"Br81–Br82": 2.29, "Br82–Br78": 3.8, "Br81–Br80": 3.82}, "bonded_neighbours_Å": {"Br78": "Ge54 2.30", "Br80": "Ge56 2.31", "Br81": "Br82 2.29", "Br82": "Br81 2.29"}, "hirshfeld_charges_e": {"Br78": -0.09, "Br80": -0.09, "Br81": 0.01, "Br82": 0.02}, "gap_eV": {"r²SCAN+rVV10": 1.26, "HSE06-D3(BJ)": 1.64}, "dipole_e_Å": -0.9}, {"state": "the surface after the step", "is": "a minimum", "energy_eV": -0.52, "lengths_Å": {"Ge49–Br81": 2.35, "Ge41–Br82": 2.39, "Br81–Br82": 3.35, "Ge49–Ge41": 3.91}, "bonded_neighbours_Å": {"Ge41": "Br82 2.39, Ge33 2.43, Ge56 2.46, Ge36 2.52", "Ge49": "Br73 2.31, Br81 2.35, Ge52 2.45, Ge42 2.64", "Br81": "Ge49 2.35", "Br82": "Ge41 2.39"}, "hirshfeld_charges_e": {"Ge41": 0.07, "Ge49": 0.15, "Br81": -0.08, "Br82": -0.04}, "gap_eV": {"r²SCAN+rVV10": 1.14, "HSE06-D3(BJ)": 1.51}, "band_edges_from_the_vacuum_eV": {"r²SCAN+rVV10": {"highest_filled": -6.1, "lowest_empty": -4.96}, "HSE06-D3(BJ)": {"highest_filled": -6.34, "lowest_empty": -4.83}}, "dipole_e_Å": -0.92}]}, "structures": {"about": "Positions in Å of the reacting groups and the atoms that hold them, with the vacuum along +z. The minima and saddles are r²SCAN+rVV10's. The slab is periodic in its plane, so two bonded atoms may be printed a cell apart.", "the surface before the step": "Ge33 2.84 5.65 12.71; Ge36 5.66 2.83 12.48; Ge41 4.31 4.18 14.03; Ge42 7.13 7.00 14.03; Ge49 6.19 5.13 15.29; Ge52 7.97 3.34 15.28; Ge56 3.36 2.30 15.28; Br73 5.65 5.66 17.46", "the surface after the step": "Ge33 2.68 5.64 12.54; Ge36 5.69 2.95 12.62; Ge41 3.98 4.20 14.00; Ge42 7.19 6.84 14.25; Ge49 7.14 5.01 16.15; Ge52 8.42 3.12 15.30; Ge56 3.26 2.25 15.31; Br73 8.31 5.87 17.96; Br81 5.62 3.72 17.40; Br82 4.15 6.06 15.50"}, "run_times": ["r²SCAN+rVV10 relaxation in VASP, with the learned potential PET-MAD choosing the steps (80 atoms): 640 s on 16 vCPUs (AMD EPYC).", "r²SCAN+rVV10 single point in VASP, after a rough start in RPBE, 13 runs (80 to 82 atoms): 342 to 1,851 s each on 32 vCPUs (AMD EPYC, Intel Xeon).", "search for the step's paths with the learned potential PET-MAD and D3(BJ), 2 runs (82 atoms): 638 to 6,118 s each on 16 vCPUs (AMD EPYC, Intel Xeon).", "starts for a second search with the learned potential PET-MAD and D3(BJ), 2 runs (82 atoms): 124 to 208 s each on 8 vCPUs (AMD EPYC, Intel Xeon).", "searches for saddles and their ends with a learned potential, and not DFT, 2 runs (82 atoms): 64 to 70 s each on one shared H100.", "single points on a second search's paths with the learned potential PET-MAD and D3(BJ), 2 runs (82 atoms): 64 to 89 s each on 4 vCPUs (AMD EPYC).", "r²SCAN+rVV10 relaxation in VASP, with the learned potential PET-MAD choosing the steps, 9 runs (80 to 82 atoms): 374 to 1,324 s each on 32 vCPUs (AMD EPYC, Intel Xeon).", "r²SCAN+rVV10 relaxation of a molecule in VASP, with the learned potential PET-MAD choosing the steps (2 atoms): 223 s on 8 vCPUs (AMD EPYC).", "r²SCAN+rVV10 single point of a molecule in VASP, after a rough start in RPBE (2 atoms): 199 s on 8 vCPUs (AMD EPYC).", "r²SCAN+rVV10 search for saddles and their ends in VASP, with the learned potential PET-MAD choosing the steps, 2 runs (82 atoms): 45,683 to 54,494 s each on 32 vCPUs (AMD EPYC, Intel Xeon).", "search for the lowest product with the learned potential PET-MAD and D3(BJ) (82 atoms): 241 s on 16 vCPUs (AMD EPYC).", "rev-vdW-DF2 single point of a molecule in VASP, after a rough start in RPBE (2 atoms): 129 s on 8 vCPUs (Intel Xeon).", "RPBE single point of a molecule in VASP, after a rough start in RPBE (2 atoms): 41 s on 8 vCPUs (AMD EPYC).", "HSE06-D3(BJ) single point of a molecule in VASP, after a rough start in RPBE (2 atoms): 54 s on 8 vCPUs (Intel Xeon).", "rev-vdW-DF2 single point in VASP, after a rough start in RPBE, 7 runs (80 to 82 atoms): 250 to 1,039 s each on 16 vCPUs (AMD EPYC, Intel Xeon).", "RPBE single point in VASP, after a rough start in RPBE, 7 runs (80 to 82 atoms): 151 to 675 s each on 16 vCPUs (AMD EPYC, Intel Xeon).", "HSE06-D3(BJ) single point in VASP, after a rough start in RPBE, 7 runs (80 to 82 atoms): 876 to 5,116 s each on 32 vCPUs (AMD EPYC, Intel Xeon).", "r²SCAN+rVV10 force constants by finite differences in VASP, 7 runs (80 to 82 atoms): 5,393 to 8,919 s each on 32 vCPUs (AMD EPYC, Intel Xeon).", "r²SCAN+rVV10 force constants by finite differences in VASP (2 atoms): 281 s on 8 vCPUs (AMD EPYC).", "search for open lines to the bond with the learned potential PET-MAD and D3(BJ) (82 atoms): 352 s on 16 vCPUs (AMD EPYC).", "r²SCAN+rVV10 search for a direct attack in VASP, with the learned potential PET-MAD choosing the steps, 2 runs (82 atoms): 2,137 to 2,542 s each on 32 vCPUs (AMD EPYC, Intel Xeon).", "search for an intact product with the learned potential PET-MAD and D3(BJ) (82 atoms): 301 s on 16 vCPUs (AMD EPYC)."]}